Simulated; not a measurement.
{"formula": "BaO", "space_group": "P6_3/mmc", "property": "large polarons", "method": {"name": "r²SCAN+rVV10, by Fröhlich's model and Feynman's solution of it, from the band masses, the Born charges and the vibrations at Γ, with the response to a field in r²SCAN", "program": "dft", "known_error": "In our tests on six simple semiconductors and halides, the electrons' coupling lay within 20% of the value that follows from measurements in five (listed by Devreese, arXiv:cond-mat/0004497) and was half of it in CuCl (whose measured phonon we took from memory), and holes, edges of d or f bands and compounds of Pb, Bi or Po weren't tested."}, "notes": ["Masses are in electron masses, at the polar phonons' energy from each band edge, and α is the Fröhlich coupling. The model leaves out short-range forces, which can trap a carrier whatever its α.", "The remaining notes are on the crystal's structure and ground state.", "A crystal with this formula and space group has been made, but this one began from another, predicted structure, and needn't have the same arrangement of atoms.", "The gap in r²SCAN+rVV10 is typically 20 to 30% too narrow, by our tests."], "structure": {"cell": {"a": 4.519, "c": 5.553}, "sites": [["Ba", "2c", "1/3", "2/3", 0.25], ["O", "2d", "1/3", "2/3", 0.75]], "relaxed_in": "r²SCAN+rVV10", "starting_structure": "a calculated one from the Alexandria database"}, "values": {"electron_frohlich_coupling": 2.49, "electron_polaron_binding_meV": 123, "electron_polaron_mass_m_e": 0.68, "hole_frohlich_coupling": null, "hole_polaron_binding_meV": null, "hole_polaron_mass_m_e": null, "mean_longitudinal_polar_phonon_meV": 48}, "ground_state": {"method": "r²SCAN+rVV10", "program": "dft", "energy_above_hull_meV_per_atom": 69, "magnetic_order": "none"}, "notes_on_the_results": {"notes": ["ε∞ is 3.45 and ε₀ is 17.9, and 1/ε∞ − 1/ε₀, as a mean over directions, is 0.224. The longitudinal polar modes that screen most lie between 32 and 53 meV.", "Electrons, at Γ: the conductivity mass is 0.42, and α uses ⟨√m⟩² = 0.42. Summed over the polar modes, α is 2.49, and with a mean phonon of 47 meV the length √(ħ/2mω) is 13.8 Å. The polaron is bound by 123 meV, and its mass is 0.68.", "Holes, at Γ: the conductivity mass is 1.0, and α uses ⟨√m⟩² = 1.4. Summed over the polar modes, α is 4.35, and with a mean phonon of 48 meV the length √(ħ/2mω) is 7.5 Å. The polaron is bound by 223 meV, and its mass is 9.4. With the band's anisotropy, the coupling is taken to add to the polaron's mass as α = 6.41 would in a round band. By direction and band, the masses run from about 0.43 to 3.5 or more, so one mass stands for them only roughly. The polaron's mass is unsure, since at so strong a coupling it rises steeply with any error in α, and the carrier may trap itself. None of these numbers for the holes counts as a value, since in r²SCAN+rVV10 another valley at K, or a flat stretch of the band, lies within 0.05 eV of their edge, and the model leaves that out.", "The remaining notes are on the crystal's structure and ground state.", "The crystal lies 69 meV per atom above another structure of this formula, a measured one (COD 9008599) in space group Fm-3m."]}, "run_times": {"this_property": ["r²SCAN+rVV10 finite-difference Γ-point phonons with their ground state (4 atoms, 180 k-points): 26 s on 4 vCPUs (Intel Xeon).", "r²SCAN DFPT permittivity and Born charges with their ground state (4 atoms, 180 k-points, further k-points of its own for the field's response): 14 s on 4 vCPUs (Intel Xeon).", "r²SCAN+rVV10 single point with band energies, 3 runs (4 atoms, 100 k-points): from 4 s to 6 s (both of those: bands at 3 k-points) on 4 vCPUs (Intel Xeon), summing to 15 s.", "Together these used 3.7 vCPU-minutes."]}}